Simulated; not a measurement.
{"formula": "SrWO4", "space_group": "Cmc2_1", "property": "band gap under pressure", "method": {"name": "r²SCAN, from cells of slightly less and more volume with the shape and atoms relaxed, at 0 K", "program": "dft", "known_error": "In our tests of r²SCAN on nine mostly stiff crystals without moments, the gap's dE/d ln V was on average 1.0 eV from the measured one and its dE/dP 7 meV per GPa, though a soft crystal's error per GPa can be many times that."}, "notes": ["The slopes leave out spin–orbit coupling, which can change them.", "The remaining notes are on the crystal's structure and ground state.", "The gap in r²SCAN is typically 20 to 30% too narrow, by our tests."], "caution": "Some of these results are doubtful; see the notes after them.", "values": {"gap_slope_with_pressure_meV_per_GPa": null, "gap_slope_with_log_volume_eV": null, "least_direct_gap_slope_with_log_volume_eV": null, "hydrostatic_bulk_modulus_GPa": 98.1}, "measured": ["Measured on SrWO4 (scheelite, I41/a): bulk modulus 63 GPa (powder, ADXRD in diamond-anvil cell).", "Measured on SrWO4 (I41/a): bulk modulus 64 GPa."], "structure": {"cell": {"a": 3.872, "b": 14.519, "c": 5.753}, "sites": [["Sr", "4a", 0, 0.1593, 0], ["W", "4a", 0, 0.4103, 0.0429], ["O", "4a", 0, 0.0807, 0.5721], ["O", "4a", 0, 0.3069, 0.2346], ["O", "4a", 0, 0.343, 0.7848], ["O", "4a", 0, 0.4747, 0.3837]], "relaxed_in": "r²SCAN", "starting_structure": "a calculated one from the Alexandria database"}, "ground_state": {"method": "r²SCAN", "program": "dft", "energy_above_hull_meV_per_atom": 99, "band_gap_eV": 2.78, "band_gap_with_spin_orbit_eV": 2.72, "magnetic_order": "none"}, "notes_on_the_results": {"notes": ["With 2% less and more volume (steps of 0.02 in ln V), and the shape and atoms relaxed, the pressure changes by +2.04 and −1.88 GPa, which is a bulk modulus of 98.1 GPa. Each 1% of volume changes a by 0.07%, b by 0.60% and c by 0.33%.", "The r²SCAN gap changes by −18 meV when squeezed and by +26 meV when stretched. Those make no single slope. The squeezed side alone gives a dE/d ln V of 0.90 eV and the stretched side 1.32, and neither counts as a result.", "The least direct gap changes by −45 meV when squeezed and by +57 meV when stretched. Those make no single slope. The squeezed side alone gives a dE/d ln V of 2.23 eV and the stretched side 2.84, and neither counts as a result.", "A small strain leads to a lower energy, so the structure may be unstable, and these results are for it with its symmetry kept.", "The remaining notes are on the crystal's structure and ground state.", "The crystal lies 99 meV per atom above another structure of this formula, one from the Materials Project in space group I4_1/a."]}, "run_times": {"this_property": ["r²SCAN relaxation in a fixed cell, 6 runs (12 atoms, 240 k-points): from 10 s to 18 s (both of those: 6 steps) on 16 vCPUs (AMD EPYC), summing to 86 s.", "r²SCAN single point with band energies, 3 runs (12 atoms): from 17 s (60 k-points, bands at 51 k-points) to 18 s (48 k-points, bands at 66 k-points) on 4 vCPUs (AMD EPYC), summing to 52 s.", "Together these used 26 vCPU-minutes."]}}